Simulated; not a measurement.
{"formula": "Ni3Ir", "space_group": "I4/mmm", "property": "magnetic moments under pressure", "method": {"name": "r²SCAN, from cells of slightly less and more volume with the shape and atoms relaxed, at 0 K", "program": "dft", "known_error": "In our tests of r²SCAN on three strongly magnetic metals, the net moment's fall with pressure was within 12% of the measured one in two of them, but three times too small in YFe₂, and in 29 crystals whose d ln m/d ln V was 1 or more, another meta-GGA found no magnetic order in half, and typically differed by a factor of two in the rest."}, "notes": ["The values leave out spin–orbit coupling.", "The remaining notes are on the crystal's structure and ground state.", "The magnetic orders were compared without spin–orbit coupling, which is strong on Ir, and can change which is lowest.", "r²SCAN can give a metal moments that are too large, or that the real one lacks, and can choose the wrong order."], "values": {"log_moment_slope_with_log_volume": 1.66, "hydrostatic_bulk_modulus_GPa": 243}, "structure": {"cell": {"a": 3.579, "c": 7.241}, "sites": [["Ni", "2a", 0, 0, 0], ["Ni", "4d", 0, 0.5, 0.25], ["Ir", "2b", 0, 0, 0.5]], "relaxed_in": "r²SCAN", "starting_structure": "a calculated one from the Alexandria database"}, "ground_state": {"method": "r²SCAN", "program": "dft", "energy_above_hull_meV_per_atom": 24, "magnetic_order": "ferromagnetic"}, "notes_on_the_results": {"notes": ["With 2% less and more volume (steps of 0.02 in ln V), and the shape and atoms relaxed, in the same magnetic order, the pressure changes by +5.10 and −4.60 GPa, which is a bulk modulus of 243 GPa. Each 1% of volume changes a by 0.34% and c by 0.31%.", "The integral of the spin density's size, which is 0.89 μB per atom, changes by −3.29% when squeezed and by +3.35% when stretched, so d ln m/d ln V is 1.66. The net moment changes by −0.095 and +0.097 μB per formula unit.", "The remaining notes are on the crystal's structure and ground state.", "Another structure of this formula, one from Alexandria in space group Pnma, lies 9 meV per atom below the crystal."]}, "run_times": {"this_property": ["r²SCAN relaxation in a fixed cell, 7 runs (4 atoms, 4,800 k-points, spin-polarised, 1 step): 14 to 16 s each on 16 vCPUs (AMD EPYC), summing to 1.7 min."]}}